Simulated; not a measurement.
{"film": "amorphous In–Zn oxide (In:Zn = 1:2)", "defect": "an oxygen vacancy", "method": "Plane-wave PAW DFT in VASP 6.6.1, with the potentials In_d, Ga_d_GW, Zn, O and H, at 450 eV, in a periodic amorphous cell of about 72 metal atoms, made self-consistent at the one k-point (¼, ¼, ¼). Each run begins with a rough one in PBEsol, which in a charged cell gives a BRMIX warning, as it starts from neutral atoms. Every run is a single point at a structure that r²SCAN relaxed in our DFT code, in a cell that a learned potential had quenched. A defect's structure is a minimum from a search about one site. It needn't be the lowest there, nor its charge the stable one. The cell has one defect for about 100 O, and a uniform background cancels any charge. Its O are matched to the perfect film's by the least movement, which also names any vacant site, and a distance from the defect is from the nearest of that site and its H. The O K edge is the absorption of X-rays by one O's 1s electron, in the dipole approximation, as the mean of three polarisations. The cell is made self-consistent, without spin, with a whole 1s electron or half of one taken from that O and from the cell, in the meta-GGA r²SCAN or LAK. With that density held, the empty levels are found at four special k-points. A line's energy is its level, plus the cost in total energy of the whole hole in the same functional, plus one constant for each method, which puts crystalline ZnO's highest peak at 537.6 eV, the median of seven published spectra, which span 1.1 eV. Lines are Gaussians, 1 eV wide at half height, and there are no vibrations or excitations of a second electron. Everything is for 528 to 548 eV. The edge is where the cross-section first reaches 0.25 Mb, the mean energy is weighted by it, and a peak is a maximum that stands out by 3% of the highest. An initial-state shift is the depth of r²SCAN's 1s level with no hole, less the mean in the perfect cell. For that, the levels of the half of the atoms that lie furthest from the defect are aligned with the perfect cell's. The O is the hydroxyl's, or at a vacancy the one within 4 Å whose level the vacancy changes most, up or down. It's compared with the O at the same site of the perfect film. A film's spectrum would be the mean over all its O. In, Ga and Zn count as bonded to O within 2.65, 2.35 and 2.5 Å, and to H within 2.45, 2.2 and 2.25, and H to O within 1.3.", "film's_making": "The film is modelled by 7 cubic, periodic and stoichiometric cells of 156 atoms, with no surface and no hydrogen of their own. A learned potential cooled each from a melt, at 10 K/ps from 1,900 to 700 K, at no pressure. 1 more of this film's cells was dropped for beginning to crystallise. r²SCAN relaxed the cells to zero pressure, though a cube keeps a shear stress of about 1 GPa, and aged them: it put a vacancy (neutral, and +2) or a proton at each O, or a hydride beside each metal atom, relaxed, undid that and relaxed again, and kept any form that was over 0.04 eV lower with no O–O or metal–metal bond. A wider search can still find lower ones. A sputtered or ALD film isn't made so, and its structure may differ.", "known_errors": "At three sites in r²SCAN with a whole hole, a 3×3×3 mesh in place of the four k-points changed the cross-section by 1% on average, and moved the edge and peaks by at most 0.1 eV, though a faint peak can come or go. No larger cell was tried, and no second code has repeated a spectrum.", "lab_check": "Six measured peaks of crystalline β-Ga₂O₃, In₂O₃ and Mg(OH)₂ were compared with our nearest ones. On the scale that we had fixed beforehand, from the highest peaks of ZnO and MgO, r²SCAN's with a whole hole were 1.0 eV off on average, or 30% of the peaks' spacing, which misses our bar of 15%. That matched different peaks of MgO, so after seeing the spectra we set the scale here on ZnO alone. On it the miss is 0.5 eV (15%) with a whole hole in either functional, which is no fresh test. Half a hole does as well on the oxides, but gives no separate first peak in the hydroxide. The heights weren't checked, and we found no measured spectrum of a film like these or of a defect.", "series": "O K edges: oxygen vacancies in amorphous In–Zn oxide (In:Zn = 1:2)", "cell": {"name": "cell 5, site 127", "atoms_with_no_defect": "In24 Zn48 O84", "side_Å": 12.48, "film's_density_g/cm³": 6.17}, "charge": "0", "metals_about_the_vacant_site_in_the_perfect_film": "Zn4", "atoms_within_4_Å_of_the_defect_or_described_below,_by_their_numbers_in_this_cell,_xyz_in_Å": "the vacant site: 0.00 0.00 0.00; Zn 34: -0.62 -0.39 1.38; Zn 28: -1.04 0.71 -1.11; Zn 69: 1.04 1.44 0.02; Zn 67: 0.27 -1.86 -1.45; O 129: -1.38 -1.00 -2.05; O 97: -0.60 1.29 2.50; O 91: 2.15 -1.23 -1.51; O 110: 0.15 -2.07 2.27; O 102: -2.51 1.83 -0.48; O 143: 0.04 3.13 0.35; O 151: 2.32 1.56 1.58; O 123: 2.26 1.80 -1.52; O 94: -0.65 1.62 -2.93; Zn 61: 3.12 -0.20 1.41; O 106: -2.54 -1.24 2.06; O 93: 0.68 -3.46 -0.35; In 10: -1.80 2.80 1.52; Zn 57: 1.05 2.34 2.90; Zn 66: 3.58 0.30 -1.48; O 107: 2.98 -2.12 1.45", "about_this_form": ["In r²SCAN this form's highest filled level lies 0.3 to 0.7 eV under the conduction edge. "], "O": "atom 93", "is": "the most changed O within 4 Å", "neighbours_(and_how_many_O_each_metal_has)": "Zn at 1.92 Å (4 O), Zn at 1.97 Å (4 O), Zn at 1.99 Å (4 O), In at 2.22 Å (6 O)", "from_the_defect_Å": 3.55, "in_the_perfect_film": "Zn at 1.94 Å (4 O), Zn at 1.97 Å (4 O), Zn at 2.00 Å (4 O), In at 2.24 Å (6 O)", "moved_from_there_Å": 0.06, "initial-state_shift_in_r²SCAN_eV": 0.09, "of_which_the_change_from_the_perfect_film_eV": -0.12, "absorption_in_the_perfect_film": {"cross-section_in_Mb_at_every_0.5_eV_from_528_eV": {"r²SCAN, whole hole": "0.00 0.00 0.00 0.00 0.00 0.01 0.03 0.10 0.22 0.42 0.65 0.84 0.97 1.04 1.04 1.00 0.95 0.90 0.83 0.69 0.61 0.64 0.61 0.51 0.44 0.46 0.47 0.44 0.37 0.37 0.39 0.37 0.37 0.39 0.38 0.38 0.36 0.34 0.34 0.34 0.33", "r²SCAN, half a hole": "0.00 0.00 0.00 0.00 0.01 0.04 0.09 0.16 0.29 0.43 0.57 0.75 0.94 0.99 1.01 1.08 1.12 1.15 1.06 0.89 0.84 0.83 0.75 0.63 0.59 0.64 0.62 0.52 0.47 0.47 0.45 0.45 0.46 0.45 0.46 0.44 0.40 0.39 0.39 0.37 0.38", "LAK, whole hole": "0.00 0.00 0.00 0.00 0.00 0.01 0.04 0.12 0.26 0.49 0.70 0.86 0.98 1.02 0.97 0.92 0.90 0.86 0.80 0.66 0.60 0.62 0.59 0.48 0.42 0.43 0.45 0.42 0.37 0.37 0.39 0.36 0.36 0.37 0.37 0.37 0.35 0.33 0.34 0.34 0.33"}, "peaks_in_eV_(and_Mb)": {"r²SCAN, whole hole": "534.7 (1.05), 540.9 (0.47)", "r²SCAN, half a hole": "536.4 (1.15), 540.6 (0.65)", "LAK, whole hole": "534.4 (1.02), 541.0 (0.45)"}, "edge_eV": {"r²SCAN, whole hole": 532.09, "r²SCAN, half a hole": 531.87, "LAK, whole hole": 531.96}, "mean_energy_eV": {"r²SCAN, whole hole": 538.48, "r²SCAN, half a hole": 538.67, "LAK, whole hole": 538.39}}, "absorption_with_the_defect": {"cross-section_in_Mb_at_every_0.5_eV_from_528_eV": {"r²SCAN, whole hole": "0.00 0.00 0.00 0.00 0.00 0.01 0.04 0.10 0.21 0.41 0.64 0.90 0.98 0.93 0.87 0.85 0.88 0.82 0.75 0.73 0.74 0.74 0.69 0.60 0.53 0.52 0.52 0.49 0.44 0.43 0.41 0.39 0.40 0.39 0.39 0.37 0.33 0.28 0.28 0.29 0.32", "r²SCAN, half a hole": "0.00 0.00 0.00 0.00 0.02 0.05 0.09 0.16 0.28 0.42 0.62 0.82 0.96 0.94 0.86 0.93 0.98 0.95 0.91 0.91 0.91 0.92 0.85 0.73 0.67 0.70 0.70 0.62 0.57 0.52 0.47 0.49 0.49 0.48 0.48 0.42 0.35 0.33 0.33 0.35 0.39", "LAK, whole hole": "0.00 0.00 0.00 0.00 0.00 0.01 0.05 0.11 0.26 0.45 0.68 0.94 0.98 0.90 0.82 0.80 0.83 0.77 0.71 0.70 0.72 0.73 0.67 0.58 0.50 0.49 0.49 0.47 0.42 0.42 0.39 0.37 0.38 0.38 0.37 0.36 0.32 0.28 0.28 0.29 0.31"}, "peaks_in_eV_(and_Mb)": {"r²SCAN, whole hole": "533.9 (0.98), 536.0 (0.88)", "r²SCAN, half a hole": "534.1 (0.98), 535.9 (0.98), 540.7 (0.71)", "LAK, whole hole": "533.8 (0.99), 535.9 (0.83), 538.3 (0.73)"}, "edge_eV": {"r²SCAN, whole hole": 532.1, "r²SCAN, half a hole": 531.87, "LAK, whole hole": 531.98}, "mean_energy_eV": {"r²SCAN, whole hole": 538.55, "r²SCAN, half a hole": 538.76, "LAK, whole hole": 538.47}}, "change_from_the_perfect_film_eV": {"edge": {"r²SCAN, whole hole": 0.01, "r²SCAN, half a hole": -0.01, "LAK, whole hole": 0.02}, "mean energy": {"r²SCAN, whole hole": 0.07, "r²SCAN, half a hole": 0.09, "LAK, whole hole": 0.08}}, "run_times": ["r²SCAN ground state, with core levels and field gradients, in VASP, 2 runs (155 to 156 atoms): 365 to 573 s each on 16 vCPUs (AMD EPYC).", "r²SCAN single point with a core hole, and its absorption at that density, in VASP, 2 runs (155 to 156 atoms): 1,350 to 2,089 s each on 16 vCPUs (AMD EPYC, Intel Xeon).", "r²SCAN single point with half a core hole, and its absorption at that density, in VASP, 2 runs (155 to 156 atoms): 1,274 to 1,534 s each on 16 vCPUs (Intel Xeon).", "LAK single point with a core hole, and its absorption at that density, in VASP, 2 runs (155 to 156 atoms): 1,378 to 1,603 s each on 16 vCPUs (AMD EPYC, Intel Xeon).", "LAK ground state, with core levels and field gradients, in VASP, 2 runs (155 to 156 atoms): 511 to 672 s each on 16 vCPUs (Intel Xeon)."]}